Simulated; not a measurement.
{"formula": "YScO2S", "space_group": "P4mm", "property": "band gap", "method": {"name": "HSE06, without phonons or spin–orbit coupling, but for the values that name the coupling", "program": "dft"}, "structure": {"cell": {"a": 3.82, "c": 5.832}, "sites": [["Y", "1a", 0, 0, 0], ["Sc", "1b", 0.5, 0.5, 0.3408], ["O", "2c", 0.5, 0, 0.2156], ["S", "1b", 0.5, 0.5, 0.7695]], "relaxed_in": "r²SCAN", "starting_structure": "a calculated one from the Open Quantum Materials Database"}, "values": {"band_gap_eV": 4.4, "gap_type": "indirect", "valence_top_at": "Z", "conduction_bottom_at": "R", "least_direct_gap_eV": 4.48, "least_direct_gap_at": "R", "band_gap_with_spin_orbit_eV": 4.36}, "ground_state": {"method": "r²SCAN", "program": "dft", "energy_above_hull_meV_per_atom": 38, "band_gap_eV": 3.61, "magnetic_order": "none"}, "notes_on_the_results": {"notes": ["The gap with spin–orbit coupling is HSE06's, less the 0.04 eV that the coupling takes from the gap in r²SCAN on this structure."], "on_the_method": {"known_error": "In our tests on crystals other than halides to which it gave 4 to 6 eV, HSE06 missed 14 measured band gaps by 0.4 eV on average, nearly always too narrow, and 28 edges of absorption by as much, either way."}}, "run_times": {"this_property": ["HSE06 single point with band energies (5 atoms, 64 k-points, bands at 1 k-point): 9 s on 16 vCPUs (AMD EPYC).", "r²SCAN+SOC single point with band energies (5 atoms, 100 k-points, with a search for the band edges over many further k-points): 11 s on 16 vCPUs (AMD EPYC).", "Together these used 5.3 vCPU-minutes.", "Of these, the runs added for a study of the band edges with spin–orbit coupling (methods run: r²SCAN+SOC) used 2.9 vCPU-minutes.", "A calculation may also rest on runs that weren't added for it."]}}